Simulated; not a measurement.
{"formula": "RbLi2F3", "space_group": "I4/mmm", "property": "electric field gradients and quadrupole couplings", "method": {"name": "r²SCAN", "program": "dft", "known_error": "In our tests on 74 crystals, 83 quadrupole couplings of various elements lay typically 10% from the measured ones, and within 25% four times in five, though small ones can be far off."}, "notes": ["The gradients are for atoms at rest. Vzz is the tensor's principal value of largest size. A coupling is the size of eQVzz/h, for the isotope's tabulated quadrupole moment Q (Stone, IAEA, INDC(NDS)-0833, 2021). A site's number counts its element's sites in the structure's order.", "The remaining notes are on the crystal's structure and ground state.", "The gap of a halide in r²SCAN is typically 25 to 35% too narrow, by our tests."], "structure": {"cell": {"a": 3.858, "c": 9.776}, "sites": [["Rb", "2a", 0, 0, 0], ["Li", "4e", 0, 0, 0.3077], ["F", "2b", 0, 0, 0.5], ["F", "4d", 0, 0.5, 0.25]], "relaxed_in": "r²SCAN", "starting_structure": "a calculated one from the Alexandria database"}, "values": {"sites": {"Rb": {"Vzz_1e21_V_per_m2": 7.17, "asymmetry": 0.0, "isotope": "87Rb", "quadrupole_coupling_size_MHz": 23.1, "highest_NQR_line_MHz": 11.6}, "Li": {"Vzz_1e21_V_per_m2": 0.07, "asymmetry": 0.0, "Vzz_axis": "along c (towards a neighbouring F)", "isotope": "7Li", "quadrupole_coupling_size_MHz": 0.068, "highest_NQR_line_MHz": 0.034}, "F1": {"Vzz_1e21_V_per_m2": 2.4, "asymmetry": 0.0}, "F2": {"Vzz_1e21_V_per_m2": -0.198, "asymmetry": 0.0}}}, "ground_state": {"method": "r²SCAN", "program": "dft", "energy_above_hull_meV_per_atom": 17, "magnetic_order": "none"}, "run_times": {"this_property": ["r²SCAN single point with electric field gradients (6 atoms, 512 k-points): 9 s on 4 vCPUs (Intel Xeon)."]}}